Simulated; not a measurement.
{"property": "migration barrier of a dopant or an impurity", "host": "Au", "host_structure": "fcc", "guest": "Mg", "defect": "Mg on a site of Au, paired with a vacancy of Au", "definition": "The highest point of the lowest path that was found on which the guest can travel without end in at least one direction, counted from the defect's lowest form (a form is a relaxed local minimum). As for diffusion in equilibrium, the path needn't pass through that form, though a guest that starts there has to get out of it first. Only paths on which the vacancy stays within 4.2 Å of the guest's site count, so the path has any way that the vacancy needs round the guest as well as their exchange. It leaves out the energy to form the vacancy.", "method": "Plane-wave PAW DFT in our DFT code, on the host's r²SCAN lattice, with the supercell fixed and all atoms free. Forms were relaxed from many starts and joined by climbing-image elastic bands, in r²SCAN at 420 eV, in 108 sites with 2×2×2 k-points. In all it took 7 relaxations and 7 bands in r²SCAN. r²SCAN's barrier is from single points on the deciding structures, at 520 eV with 4×4×4 k-points. It has no spin polarisation. There is no zero-point, thermal, spin–orbit or added dispersion term.", "known_errors": "r²SCAN missed 10 measured activation energies of solutes in Cu and Al by 0.23 eV on average (at worst 0.56 too low). No other host was checked. The search can miss a lower form or path. A second one, with other random starts and twice the effort, moved 3 of 97 barriers by over 0.1 eV. VASP, on the same structures, came within 0.02 eV of 18 r²SCAN barriers of closed-shell defects in hosts with a gap, on average, and 0.11 at worst.", "migration_barrier_eV": {"r2SCAN": 0.5}, "r2SCAN_barrier_is_for_travel": "in all three dimensions", "highest_hop_in_which_the_guest_moves": {"top_over_the_lowest_form_eV": {"r2SCAN": 0.5}, "top_over_its_own_lower_end_in_r2SCAN_as_relaxed_eV": 0.43}, "diffusion_by_thermal_vacancies": {"about": "The activation energy is the formation energy, less the binding (positive if they attract), plus the migration barrier, all in r²SCAN.", "r2SCAN_vacancy_formation_eV": 0.46, "r2SCAN_binding_of_the_lowest_pair_eV": 0.05, "r2SCAN_activation_energy_eV": 0.91}, "directions": {"about": "These are r²SCAN's as relaxed, and those by extent count from form A. Directions and planes are in the conventional cell, and stand for their equivalents, which together may span more dimensions than one path does. All but the lowest had a lighter search, and so are upper bounds.", "r2SCAN_barriers_by_extent_of_travel_eV": {"in all three dimensions": 0.51}}, "path": {"about": "Structures and energies here are r²SCAN's as relaxed, before the final single points, and energies count from form A. A letter stands for all of a form's copies by symmetry, and a hop may be taken either way. Up to five of the lowest forms are listed, with those on the path. Other atoms than those named may lie well off their sites.", "forms": {"A": {"r2SCAN_energy_eV": 0.0, "is": "Mg on a site of Au, with a site of Au empty 4.1 Å from its own. Nearest to the guest are 12 Au at 2.87 to 2.89 Å."}, "B": {"r2SCAN_energy_eV": 0.09, "is": "Mg on a site of Au, with a site of Au empty 2.9 Å from its own. Nearest to the guest are 11 Au at 2.82 to 2.94 Å."}}, "hops": [{"hop": 1, "between": ["B", "A"], "largest_moves": "Au by 2.8 Å", "r2SCAN_energies_along_it_eV": [0.09, 0.18, 0.38, 0.47, 0.45, 0.26, 0.1, 0.0], "is_the_highest": true}, {"hop": 2, "between": ["B", "B"], "largest_moves": "Mg by 2.8 Å", "r2SCAN_energies_along_it_eV": [0.09, 0.18, 0.36, 0.51, 0.5, 0.36, 0.18, 0.09]}], "a_sequence_of_hops_that_repeats": [1, 2, 1], "at_the_highest_saddle": "Nearest to the guest are 12 Au at 2.82 to 3.10 Å."}, "r2SCAN_as_relaxed_by_sites_in_the_supercell_eV": {"108": 0.51}, "structures": {"about": "The cells are the host's r²SCAN ones. The atoms are those within 4.5 Å of the guest, in Å from it, as r²SCAN relaxed them. The saddle needn't lie beside the lowest form.", "space_group": "Fm-3m (225)", "conventional_cell_ang": [[4.125, 0.0, 0.0], [0.0, 4.125, 0.0], [0.0, 0.0, 4.125]], "supercell_ang": [[0.0, 0.0, 12.374], [12.374, 0.0, 0.0], [0.0, 12.374, 0.0]], "lowest_form": ["Mg 0.00 0.00 0.00", "Au -2.07 -2.00 0.00", "Au -2.07 2.00 0.00", "Au -2.07 0.00 2.00", "Au 0.00 2.03 2.03", "Au 0.00 -2.03 -2.03", "Au -2.07 0.00 -2.00", "Au 0.00 -2.03 2.03", "Au 0.00 2.03 -2.03", "Au 2.05 -2.04 0.00", "Au 2.05 2.04 0.00", "Au 2.05 0.00 2.04", "Au 2.05 0.00 -2.04", "Au 0.02 -4.13 0.00", "Au 0.02 4.14 0.00", "Au 0.02 0.00 -4.14", "Au 0.02 0.00 4.14", "Au 4.16 0.00 0.00"], "highest_saddle": ["Mg 0.00 0.00 0.00", "Au -1.99 2.00 0.00", "Au 1.95 -0.09 -2.04", "Au 1.95 -0.09 2.04", "Au 1.93 -2.13 0.00", "Au -0.12 1.85 -2.20", "Au -0.12 1.85 2.20", "Au -2.15 -0.13 -2.01", "Au -2.15 -0.13 2.01", "Au -0.08 -2.14 -2.03", "Au -0.08 -2.14 2.03", "Au -2.10 -2.17 0.00", "Au 0.91 2.97 0.00", "Au 3.96 -0.06 0.00", "Au -0.10 -0.18 -4.18", "Au -0.10 -0.18 4.18", "Au -4.22 -0.11 0.00", "Au -0.07 -4.29 0.00"]}, "warnings_in_any_run_including_those_set_aside": {"cutoff_below_recommended": "The cutoff of 420 eV is below the recommended 500 eV."}, "run_times": ["a stretch of the search, which is many r²SCAN relaxations and elastic bands, in our DFT code (107 atoms): 4,050 s on 32 vCPUs (AMD EPYC).", "r²SCAN single point, at the higher cutoff and on the finer mesh, in our DFT code, 4 runs (107 atoms): 454 to 497 s each on 16 vCPUs (AMD EPYC).", "r²SCAN relaxation and single point of a cell without the pair, in our DFT code, 3 runs (107 to 108 atoms): 552 to 694 s each on 16 vCPUs (AMD EPYC)."]}